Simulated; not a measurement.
{"formula": "BiScCr2O6", "space_group": "R3", "property": "altermagnetism and spin splitting", "method": {"name": "r²SCAN+U (U = 1 eV on Cr)", "program": "dft", "known_error": "Its classing of a given order agreed with a second analysis for all 137 antiferromagnets in our tests, so it is as sure as the calculated order and structure."}, "notes": ["In the calculated order, spins are parallel out to 3.81 Å, and opposed in all of the Cr1–Cr2 pairs at 3.86 Å and in none of the Cr1–Cr1 pairs at 5.35 Å. An element's sites are numbered as they come in the structure. The real crystal's pattern can be another.", "The values leave out spin–orbit coupling.", "The remaining notes are on the crystal's structure and ground state.", "In our tests on oxides, the gap in r²SCAN with a U missed measured ones by 0.5 eV on average, and was about as often too wide as too narrow.", "With spin–orbit coupling a gap in r²SCAN+U is usually too narrow, so it needn't be nearer the real one than the gap without.", "r²SCAN+U can choose the wrong magnetic order, or give one to a crystal that really has none."], "structure": {"cell": {"a": 5.352, "c": 13.627}, "sites": [["Bi", "3a", 0, 0, 0], ["Sc", "3a", 0, 0, 0.4844], ["Cr", "3a", 0, 0, 0.2731], ["Cr", "3a", 0, 0, 0.7761], ["O", "9b", 0.0139, 0.6294, 0.5331], ["O", "9b", 0.0201, 0.4318, 0.0361]], "relaxed_in": "r²SCAN+U (U = 1 eV on Cr)", "starting_structure": "a calculated one from the Alexandria database"}, "values": {"is_altermagnet": false, "largest_spin_moment_within_a_sphere_μB": 2.43}, "ground_state": {"method": "r²SCAN+U", "program": "dft", "energy_above_hull_meV_per_atom": 71, "magnetic_order": "antiferromagnetic"}, "notes_on_the_results": {"notes": ["It isn't an altermagnet, since a translation takes one spin's atoms to the other's, which makes the two spins' bands the same at every k-point. None of the orders that were searched is one."]}}